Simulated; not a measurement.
{"formula": "In3SnSe4", "space_group": "I4/mmm", "property": "optical response and colour of a metal", "method": {"name": "r²SCAN+rVV10", "program": "dft", "known_error": "In our tests on 21 metals, its reflectance near 633 nm missed the measured one by 4 percentage points in the median, but by 19 to 28 in copper, TiN and AuAl₂, and in an earlier test by 38 in VN."}, "notes": ["The spectrum is that of independent particles, without local fields or spin–orbit coupling. The free electrons' damping isn't calculated, but taken as 0.1 eV. The transitions between bands are smeared by 0.1 eV, and their lifetimes, which would smooth peaks and dips, are left out.", "A reflectance is a flat surface's at normal incidence, and the colour is that of its mirror reflection in daylight. They and ε are means over polarisations. The film is free-standing and has that mean ε, and the sunlight is AM1.5G. The sphere is far smaller than the wavelength, and a value for a range is a mean over photon energy. The dip is the lowest clear local minimum from 390 to 750 nm, and its place is only rough.", "The lowest plasmon is taken as the first energy at which ε₁ rises through zero with an ε₂ under 2, or under 5 if that zero is sharp. The strongest peak of energy loss can lie far higher."], "values": {"unscreened_plasma_energy_of_free_electrons_eV": 4.83, "least_unscreened_plasma_energy_over_polarisations_eV": 4.61, "polarisation_of_plasmon_and_onset": "none, as they are those of the mean ε", "lowest_plasmon_eV": 7.25, "interband_onset_eV": null, "reflectance_percent": {"450 nm": 45, "550 nm": 33, "633 nm": 32, "650 nm": 34}, "permittivity_at_633_nm": {"ε1": 3.5, "ε2": 6.9}, "dip_in_reflectance": {"wavelength_nm": 590, "reflectance_percent": 29}, "interband_ε2": {"0.5 eV": 25, "0.75 eV": 14, "1 eV": 21, "1.25 eV": 11, "1.5 eV": 6.2, "2 eV": 6.4, "3 eV": 23, "5 eV": 7.0}, "colour_CIELAB": {"L*": 64, "a*": 2, "b*": -15, "C*": 15}, "sunlight_absorbed_by_an_opaque_piece_percent": 48, "daylight_through_a_10_nm_film_percent": 45, "width_of_hyperbolic_range_eV": 0.0, "absorption_of_a_small_sphere_in_water_um2_per_um3": {"400 to 700 nm": 11, "700 to 1350 nm": 12}, "mean_interband_ε2_from_800_to_2500_nm": 14}, "structure": {"cell": {"a": 5.865, "c": 11.775}, "sites": [["In", "2a", 0, 0, 0], ["In", "4d", 0, 0.5, 0.25], ["Sn", "2b", 0, 0, 0.5], ["Se", "4c", 0, 0.5, 0], ["Se", "4e", 0, 0, 0.2481]], "relaxed_in": "r²SCAN+rVV10", "starting_structure": "a calculated one from the Alexandria database"}, "ground_state": {"method": "r²SCAN+rVV10", "program": "dft", "energy_above_hull_meV_per_atom": 98, "magnetic_order": "none"}, "notes_on_the_results": {"notes": ["The free electrons' plasma energy is 4.83 eV (4.9 across c and 4.6 along c). The mean ε₁ first rises through zero at 1.63 eV, but with an ε₂ of 7.1 that is too damped to count as a plasmon. The lowest zero that is sharp, or has little loss, is the plasmon at 7.25 eV. By axis, the lowest plasmons are: 7.24 eV (a zero at 1.69 eV is too damped) across c and 7.25 eV (a zero at 1.56 eV is too damped) along c.", "Up to 8 eV, the mean ε₂ of the transitions between bands has local peaks of 24 at 3.1 eV and 5.6 at 7.6 eV. It is already over 1 at 0.3 eV, the lowest energy that is looked at, so no onset is given. A clear window, in which it stays under 1 just above the plasmon, is looked for only where the plasmon lies under 5 eV.", "At 633 nm, depending on the polarisation, it reflects 34% across c and 30% along c, a contrast of 4 points.", "Between 0.5 and 5 eV, a small sphere of it in water absorbs with its most prominent peak at 1.51 eV, where its cross-section for each volume is 23 μm² per μm³ and ε is −1.3 + 5.0i for the polarisation that absorbs most. By 5 eV that cross-section has risen further, to 74. The sphere's plasmon needs ε₁ near −3.5 and a small ε₂.", "From 1.57 eV to 1.68 eV, ε₁ is negative for one polarisation and positive for another. But to count as hyperbolic it has to be larger in size than ε₂ in both, and no such range is 0.05 eV wide. Within that stretch it comes nearest at 1.60 eV, where ε is −1.5 + 8.1i across c and 0.92 + 4.7i along c."]}, "run_times": {"this_property": ["r²SCAN+rVV10 single point with independent-particle optics (8 atoms, 288 k-points, 144-point k-mesh for the optics, 117 bands, k·p interpolation between the k-points): 85 s on 4 vCPUs (Intel Xeon)."]}}